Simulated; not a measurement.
{"formula": "B6P", "space_group": "R-3m", "property": "doping limits", "method": {"name": "r²SCAN supercells of the charged native defects, at one k-point, corrected for their size, and set against HSE06's band edges", "program": "VASP 6.6.1, with our DFT code for the band edges and the permittivity, and pydefect 0.10.1 for the correction", "known_error": "Where two crystals' limits differed by 0.75 eV or more, the one with the lower value had reached the higher measured carrier density in 26 of 26 p-type pairs, mostly against three oxides, and 36 of 47 n-type ones, and in wide gaps the limits can be too hopeful by 0.7 eV or more."}, "notes": ["The limits are from vacancies of B and P; interstitial B and P; the antisites B on P and P on B. Net charges are in brackets, with any spin. The elements' usual charges are no guide here, so each is taken with its electrons paired at growing charges of both signs, up to one that is too great for it, and beyond 4 only as far as its ions' full charges lead. Unpaired electrons are tried where one of those states has a level for them. A listed state needn't be the defect's stable one anywhere in the gap, and at a high charge may include carriers that the host traps beside it. A defect that rebuilds its bonds in a way that wasn't calculated may cost less, which would make a limit too hopeful. The supercell has 112 atoms, and its images lie 10.5 Å apart. There, at one mean-value k-point, away from Γ, VASP relaxed 102 defect structures with PBEsol, and then, with r²SCAN, each defect's best at each charge that it held. A relaxation stops, often at its first step in the second functional, once it is predicted to gain under 4 meV more in the first or 8 meV in the second, and that gain is counted. One that runs out of steps may have up to 50 meV left. The size correction (after Kumagai and Oba) uses a static permittivity of 7.5 to 7.7 by axis.", "A limit is the Fermi level at which the first of these native defects costs nothing, and says nothing of whether a dopant dissolves or is shallow.", "The remaining notes are on the crystal's structure and ground state.", "The gap in r²SCAN is typically 20 to 30% too narrow, by our tests."], "structure": {"cell": {"a": 5.98, "c": 11.829}, "sites": [["B", "18h", 0.1046, 0.8954, 0.3826], ["B", "18h", 0.1555, 0.8445, 0.5284], ["P", "6c", 0, 0, 0.0949]], "relaxed_in": "r²SCAN", "starting_structure": "a calculated one from the Materials Project"}, "values": {"host_band_gap_eV": 3.22, "p_type_limit_above_valence_band_eV": -0.9, "n_type_limit_below_conduction_band_eV": 0.04, "growth_for_these_limits": "the best for each doping"}, "ground_state": {"method": "r²SCAN", "program": "our DFT code", "energy_above_hull_meV_per_atom": 0, "magnetic_order": "none"}, "notes_on_the_results": {"notes": ["Aligned by the mean electrostatic potential, HSE06's valence-band top lies 0.36 eV below r²SCAN's, and its conduction-band bottom 0.17 eV above r²SCAN's, whose gap is 2.68 eV with the supercell's settings. The chemical potentials are bounded by the crystal's competing phases, calculated in our DFT code with r²SCAN at 0 K. Any lower form of its own formula is ignored.", "p-type limit: −0.90 eV, counted from the valence-band top into the gap, and so inside the band. Only with the Fermi level there would P on B (2+) cost nothing. This is in the growth that favours p-type doping most, with chemical potentials, counted from the elements at 0 K, of 0.00 eV for B and −2.28 eV for P, in equilibrium with elemental B.", "In that growth, with the Fermi level at the valence-band top, the formation energies, in the order in which the donors would pin it, are 1.81 eV for P on B (2+), 3.07 eV for interstitial B (3+), 2.75 eV for interstitial B (2+, spin 1/2), 4.45 eV for the B vacancy (3+), 3.85 eV for the B vacancy (2+, spin 1/2), 2.10 eV for B on P (+, spin 1/2), 6.86 eV for interstitial P (3+), 3.07 eV for the P vacancy (+), 3.09 eV for interstitial B (+), 6.61 eV for interstitial P (2+, spin 1/2), 3.90 eV for the B vacancy (+), 3.92 eV for P on B (+, spin 1/2) and 6.88 eV for interstitial P (+). Where a defect costs more at a greater charge, by these energies it never takes that charge with the Fermi level in the gap. P on B (2+) has 6 B at 1.88 to 2.01 Å, where B had 6 B at 1.74 to 1.88 Å.", "n-type limit: 0.04 eV, counted from the conduction-band bottom into the gap. With the Fermi level there, B on P (2−) costs nothing. The mean of this limit and that from DD-RSH-CAM's edge is too near zero to tell whether n-type doping is hindered. This is in the growth that favours n-type doping most, with chemical potentials, counted from the elements at 0 K, of −0.26 eV for B and −0.71 eV for P, in equilibrium with solid BP from the Materials Project.", "In that growth, with the Fermi level at the conduction-band bottom, the formation energies, in the order in which the acceptors would pin it, are −0.08 eV for B on P (2−), 3.45 eV for the B vacancy (3−), 1.35 eV for B on P (−, spin 1/2), 3.13 eV for the B vacancy (2−, spin 1/2), 5.13 eV for interstitial B (3−), 8.03 eV for P on B (4−), 4.34 eV for interstitial B (2−, spin 1/2), 4.42 eV for P on B (2−), 6.73 eV for P on B (3−, spin 1/2), 5.26 eV for the P vacancy (2−, spin 1/2), 3.43 eV for the B vacancy (−), 4.01 eV for interstitial B (−), 4.26 eV for P on B (−, spin 1/2), 5.05 eV for the P vacancy (−) and 5.78 eV for interstitial P (−). Where a defect costs more at a greater charge, by these energies it never takes that charge with the Fermi level in the gap. B on P (2−) has 3 B at 1.76 Å and 1 P at 2.09 Å, where P had 3 B at 1.91 Å and 1 P at 2.24 Å.", "HSE06 often falls short in a gap this wide. DD-RSH-CAM, a hybrid whose exact exchange follows the crystal's screening in r²SCAN, puts the band edges 3.4 eV apart, by our DFT code and without spin–orbit coupling. With its edges in place of HSE06's, the same defects would give a p-type limit of −0.94 eV and an n-type limit of 0.23 eV. In our tests on four oxides and nitrides, published n-type limits lay within about 0.2 eV of DD-RSH-CAM's, and three p-type ones between the two hybrids'.", "The P vacancy (3+), the P vacancy (2+), B on P (2+), P on B (4+) and P on B (3+) are left out, since each doesn't hold that charge here, and takes electrons from the valence band or from distant atoms. The P vacancy (3−), interstitial P (3−), interstitial P (2−), B on P (4−), B on P (3−), P on B (6−) and P on B (5−) are left out, since each doesn't hold that charge here, and gives electrons to the conduction band or to distant atoms. Whether a defect holds a charge was tested only in PBEsol or r²SCAN, so a state that is left out might be held with the Fermi level between r²SCAN's band edge and HSE06's. Both limits lie beyond r²SCAN's own band edges, so such a state could pin the Fermi level sooner. A hole or an electron in a wide orbital that is made of a band's own states is taken to move with that band's edge from r²SCAN to HSE06. The formation energies above include that change, which is 0.36 eV for B on P (+, spin 1/2). Far inside a band, a charge state that wasn't calculated can form first. So may one that the defect doesn't hold at the band's edge. Such a limit can therefore be too hopeful, by up to about 1 eV."]}, "run_times": {"this_property": ["Our DFT code, r²SCAN single point (14 atoms, 80 k-points): 5 s on 4 vCPUs (Intel Xeon 6975P-C).", "Our DFT code, HSE06 single point with band energies (14 atoms, 80 k-points, bands at 4 k-points): 27 s on 16 vCPUs (AMD EPYC).", "Our DFT code, r²SCAN single point with band energies (14 atoms, 175 k-points, bands at 4 k-points): 13 s on 4 vCPUs (AMD EPYC 7571).", "Our DFT code, r²SCAN DFPT Γ-point phonons, permittivity and Born charges with their ground state (14 atoms, 5×5×5 k-mesh, further k-points of its own for the field's response): 17 s on 16 vCPUs (AMD EPYC).", "pydefect, finite-size charge corrections, 130 runs: 2 to 4 s each on 4 vCPUs (AMD EPYC), summing to 7.1 min.", "Our DFT code, r²SCAN DFPT permittivity and Born charges with their ground state (14 atoms, 5×5×5 k-mesh, further k-points of its own for the field's response): 12 s on 16 vCPUs (Intel Xeon).", "Our DFT code, RPA@r²SCAN dielectric matrix at one q-point with its ground state (14 atoms, 4 k-points, 1,096 empty bands, 150 eV screening cutoff): 6 s on 16 vCPUs (AMD EPYC).", "Our DFT code, DD-RSH-CAM single point (14 atoms, 80 k-points): 18 s on 16 vCPUs (Intel Xeon).", "Our DFT code, DD-RSH-CAM's screened stand-in single point with band energies (14 atoms, 80 k-points, bands at 4 k-points): 16 s on 16 vCPUs (AMD EPYC).", "Its runs, timed or not, include those on the perfect crystal, and any on an element, but not those behind its hull of competing phases."]}}